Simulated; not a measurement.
{"formula": "AgP3O9", "space_group": "C222_1", "property": "Bader charges", "method": {"name": "r²SCAN, with Bader's analysis of the density", "program": "our DFT code", "known_error": "In our tests on over 100 crystals, our DFT code's and VASP's mean charges of an element differed by 0.01 e in the median, and by about 0.3 e at most, in perchlorates, where our DFT code's match a calculation with all the electrons."}, "notes": ["Sites are numbered by element in the order of the structure's list, and are given only where an element's atoms differ by 0.05 e or more.", "A Bader charge is not an oxidation state: in a salt it's usually smaller, and in an alloy it also counts how the atoms share the space.", "Our own script averages the atoms' charges, and gives any maximum of the density on a bond between two like atoms of a non-metal or metalloid to those atoms.", "The remaining notes are on the crystal's structure and ground state.", "r²SCAN can choose the wrong magnetic order, or give one to a crystal that really has none."], "caution": "The crystal's structure or ground state is in some doubt; see the notes after the results.", "structure": {"cell": {"a": 9.382, "b": 9.817, "c": 6.907}, "sites": [["Ag", "4a", 0.2106, 0, 0], ["P", "4a", 0.7165, 0, 0], ["P", "8c", 0.0067, 0.2907, 0.4634], ["O", "4b", 0, 0.3503, 0.25], ["O", "8c", 0.0323, 0.1447, 0.0232], ["O", "8c", 0.1094, 0.3822, 0.9345], ["O", "8c", 0.1527, 0.325, 0.5403], ["O", "8c", 0.2023, 0.034, 0.6802]], "relaxed_in": "r²SCAN", "starting_structure": "a calculated one from the Alexandria database"}, "values": {"mean_charges_e": {"Ag": 1.42, "P": 3.87, "O": -1.45}, "charges_of_unlike_sites_e": {"O1": -1.62, "O2": -1.39, "O3": -1.6, "O4": -1.36, "O5": -1.36}, "mean_basin_volumes_Å3": {"Ag": 13.9, "P": 2.9, "O": 15.2}}, "ground_state": {"method": "r²SCAN", "program": "our DFT code", "energy_above_hull_meV_per_atom": 70, "magnetic_order": "antiferromagnetic"}, "notes_on_the_results": {"notes": ["The remaining notes are on the crystal's structure and ground state.", "Without a U, the gap in r²SCAN of a compound with moments on an open d shell can be several times too narrow."]}, "run_times": {"this_property": ["Our DFT code, r²SCAN single point with Bader charges (52 atoms, 4×4×4 k-mesh, spin-polarised): 2.0 min on 16 vCPUs (AMD EPYC)."]}}